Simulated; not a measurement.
{"formula": "KCN", "space_group": "Pmmn", "property": "the elastic constants, and the bulk, shear and Young's moduli", "method": {"name": "small strains, starting from the crystal as relaxed in r²SCAN", "program": "our DFT code", "run_in": "r²SCAN", "as_run": ["Our DFT code strained the relaxed crystal, in r²SCAN."], "by_quantity": ["bulk modulus: r²SCAN, Hill's mean", "elastic constant C₁₁, elastic constant C₁₂, elastic constant C₁₃, elastic constant C₃₃, elastic constant C₄₄, elastic constant C₆₆: r²SCAN; in the model cell's axes, which needn't be the real crystal's"], "in_general": "The cell is strained slightly along each independent direction, its atoms are relaxed, and the elastic constants are read from the stresses, in the ground state's own method and magnetic order. The moduli are Hill's means for a dense polycrystal at 0 K. They say how a perfect crystal gives at first, and nothing of when it yields or breaks. Our DFT code, VASP or ABINIT gives the forces and stresses, and our own scripts fit the constants to them. Outside our DFT code they also relax the atoms, and they correct VASP's stress for its cutoff.", "caveats": ["At room temperature it is cubic, with its CN ions oriented at random. This is the ordered orthorhombic form that it takes when cold."]}, "notes": ["Our DFT code strained the relaxed crystal, in r²SCAN."], "caution": "Some of these results are doubtful; see the notes after them.", "values": {"bulk_modulus_in_GPa": 18, "shear_modulus_in_GPa": 6, "Young's_modulus_in_GPa": 16}, "structure": {"origin_choice": 2, "cell": {"a": 4.199, "b": 6.085, "c": 5.3}, "sites": [["K", "2a", 0.25, 0.25, 0.225], ["C", "2b", 0.25, 0.75, 0.3593], ["N", "2b", 0.25, 0.75, 0.1387]], "relaxed_in": "r²SCAN", "starting_structure": "a calculated one from the Materials Cloud three-dimensional crystals database, as copied in the data set Massive Atomic Diversity"}, "notes_on_the_results": {"notes": ["Elastic constants in GPa (atoms relaxed under strains of about 1%, x along a and y in the plane of a and b): C₁₁ = 27.7, C₁₂ = 3.8, C₁₃ = 20.2, C₂₂ = 35.8, C₂₃ = 5.5, C₃₃ = 40.0, C₄₄ = 2.9, C₅₅ = 4.1, C₆₆ = 4.6.", "A polycrystal, by Hill's mean: bulk modulus 17.5 GPa, shear modulus 6.1 GPa, Young's modulus 16.4 GPa, Poisson's ratio 0.34. The crystal is so anisotropic that the mean is only a rough guide, since Reuss's and Voigt's bounds put the shear modulus between 4.9 and 7.3 GPa."]}, "run_times": {"this_calculation": ["Our DFT code, r²SCAN relaxation in a fixed cell for the elastic constants, 7 runs (6 atoms, 144 k-points): from 6 s (3 steps) to 12 s (5 steps) on 4 vCPUs (AMD EPYC), summing to 66 s."]}}